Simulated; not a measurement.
{"formula": "NiAlAtO6", "space_group": "P4_2nm", "property": "relaxed structure and formation energy", "method": {"name": "r²SCAN+U (U = 2.4 eV on Ni)", "program": "our DFT code", "known_error": "On oxides and halides with a U in our tests, it missed measured formation enthalpies by 0.03 eV per atom and volumes by 1% on average."}, "notes": ["DFT took every step of the relaxation. No distortion of lower symmetry was looked for, except any that an order of spins or orbitals brings, so the crystal may be unstable against one.", "The values with spin–orbit coupling rest on a further run, with no atom moved and the spins started along c. All the others leave it out. In our tests on six compounds, our DFT code and VASP differed by 0.01 eV per atom on average in the coupling's effect on the formation energy.", "The hull is built from a list of measured and predicted phases of these elements, in the same method. Most of those were relaxed by a learned potential and then loosely by DFT, which in a few left the potential's cell as it was.", "The energies of the metals with a U, and of O₂, F₂ and Cl₂, each have a shift that is fitted to measured formation enthalpies.", "A label such as O1 counts that element's sites, in the structure's order.", "Our list of phases has no other structure of this formula, so none was compared.", "Nearly all the compounds of At from which the hull is built are copies of like elements' compounds, so a missing competing phase is likelier than usual.", "Spin–orbit coupling, left out unless a result names it, is strong in At. In our r²SCAN tests it raised four astatides' formation energies by 0.2 eV per At atom, lowered KAtF₄'s by as much, and narrowed the astatides' gaps by up to 0.9 eV.", "Astatine has no stable isotope, so this crystal is radioactive.", "Its gap is called direct or indirect in the zone of the magnetic cell, which is twice as large as the crystal's primitive cell and folds its bands.", "In our tests on oxides of divalent Mn or Ni, the gap in r²SCAN with a U was mostly too narrow, by up to 1.8 eV.", "r²SCAN+U can choose the wrong magnetic order, or give one to a crystal that really has none."], "caution": "Some of these results are doubtful; see the notes after them.", "structure": {"cell": {"a": 4.611, "c": 9.096}, "sites": [["Ni", "2a", 0, 0, 0], ["Al", "2a", 0, 0, 0.3305], ["At", "2a", 0, 0, 0.6668], ["O", "4c", 0.1909, 0.1909, 0.4928], ["O", "4c", 0.2046, 0.2046, 0.8319], ["O", "4c", 0.1911, 0.1911, 0.174]], "relaxed_in": "r²SCAN+U (U = 2.4 eV on Ni)", "before_relaxation": {"source": "a guess, made by putting other elements into another crystal's structure, with its cell estimated from like compounds, by learned potentials and a fit to DFT's volumes", "space_group": "P4_2nm", "cell": {"a": 4.566, "c": 8.984}, "sites": [["Ni", "2a", 0, 0, 0], ["Al", "2a", 0, 0, 0.3278], ["At", "2a", 0, 0, 0.6648], ["O", "4c", 0.1861, 0.1861, 0.4988], ["O", "4c", 0.1996, 0.1996, 0.821], ["O", "4c", 0.2047, 0.2047, 0.1729]]}}, "values": {"formation_energy_eV_per_atom": -1.32, "energy_above_hull_meV_per_atom": 95, "band_gap_eV": 0.19, "gap_is_direct": true, "least_direct_gap_eV": 0.19, "density_g_per_cm3": 6.73, "volume_Å3_per_atom": 10.74, "magnetic_order": "antiferromagnetic", "kind_of_order_is_decided_in_this_method": true, "net_moment_μB_per_formula_unit": 0.0, "formation_energy_with_spin_orbit_eV_per_atom": -1.237, "band_gap_with_spin_orbit_eV": 0.23, "dimensions_of_bonding": 3, "is_polar": true, "nearest_neighbours_Å": {"Al–O": 1.89, "At–O": 2.01, "Ni–O": 2.01}, "neighbours": {"Ni": "6 O (2 at 2.01, 2 at 2.02 and 2 at 2.03 Å) [NiO₆ octahedron, angles 76 to 101°]", "Al": "6 O (2 at 1.89 and 4 at 1.93 Å) [AlO₆ octahedron, angles 80 to 99°]", "At": "6 O (4 at 2.01 and 2 at 2.02 Å)", "O1": "1 Al at 1.93 Å, 1 At at 2.01 Å and 1 Ni at 2.02 Å", "O2": "1 Al at 1.93 Å, 1 At at 2.01 Å and 1 Ni at 2.03 Å", "O3": "1 Al at 1.89 Å, 1 Ni at 2.01 Å and 1 At at 2.02 Å"}, "shortest_distances_of_other_pairs_Å": {"Ni–Al": 3.01}, "lowest_mixture_of_other_formulas": [{"formula": "NiAt2O6", "space_group": "P2_1", "share_of_atoms": 0.5, "formation_energy_eV_per_atom": -0.657, "structure_is_by_analogy": true}, {"formula": "NiAl2O4", "space_group": "P4_122", "share_of_atoms": 0.389, "formation_energy_eV_per_atom": -2.794, "structure_is_from": "OQMD"}, {"formula": "O2", "share_of_atoms": 0.111}], "energy_above_that_mixture_meV_per_atom": 95}, "notes_on_the_results": {"notes": ["Through its 6 O, Ni shares edges with 1 Al and 1 At, and corners with 4 Al and 4 At. Through its 6 O, Al shares edges with 1 Ni and 1 At, and corners with 4 Ni and 4 At. Through its 6 O, At shares edges with 1 Ni and 1 Al, and corners with 4 Ni and 4 Al.", "The formation energy is relative to Ni's fitted energy, fcc Al, solid At₂ (a calculated form, as the solid has never been made) and O₂'s fitted energy.", "The relaxed crystal is itself among the listed phases, one built by analogy with a form of NiAlIO₆.", "Occupations of the d shells' natural orbitals, out of 1 for each spin, with U = 2.4 eV on Ni: Ni, majority 1.00, 0.99, 0.98 × 2, 0.97 and minority 1.00, 0.99, 0.97, 0.16, 0.15.", "The electrons with a U may settle in several states, and this is the lowest that a search found in this cell.", "Spin–orbit coupling changes the gap by at most a third, and on average narrows the direct gaps by under a third of the least one, so the bands are taken not to be inverted by it. Its band edges weren't searched for again with spin–orbit coupling, so its gap with that may be too wide."]}, "run_times": {"relaxation_and_ground_state": ["Our DFT code, r²SCAN+U single point, 7 runs: from 39 s (18 atoms, 150 k-points, light settings) to 93 s (36 atoms, 12 k-points, spin-polarised, light settings) on 4 vCPUs (Intel Xeon), summing to 7.3 min.", "Our DFT code, r²SCAN+U single point, 8 runs (spin-polarised): from 16 s (18 atoms, 150 k-points, light settings) to 2.8 min (36 atoms, 96 k-points) on 16 vCPUs (Intel Xeon), summing to 9.3 min.", "Our DFT code, r²SCAN+U relaxation, 4 runs: from 78 s (18 atoms, 192 k-points, spin-polarised, 3 steps) to 4.5 min (36 atoms, 60 k-points, spin-polarised, 6 steps) on 16 vCPUs (Intel Xeon), summing to 9.5 min.", "Our DFT code, r²SCAN+U search for the lowest filling of the orbitals (36 atoms, 8 k-points, spin-polarised, light settings): 71 s on 4 vCPUs (Intel Xeon).", "Our DFT code, r²SCAN+U single point with band energies, 3 runs (36 atoms, spin-polarised): from 60 s (45 k-points, bands at 14 k-points) to 9.9 min (96 k-points, bands at 129 k-points) on 16 vCPUs, summing to 15 min.", "Our DFT code, r²SCAN+U+SOC single point with band energies (36 atoms, 45 k-points, bands at 14 k-points): 12 min on 16 vCPUs (Intel Xeon).", "Together these used 13 vCPU-hours."]}}